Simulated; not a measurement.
{"formula": "Ca4Au2Ge", "space_group": "R-3m", "property": "Bader charges", "method": {"name": "r²SCAN, with Bader's analysis of the density", "program": "our DFT code", "known_error": "In our tests on over 100 crystals, our DFT code's and VASP's mean charges of an element differed by 0.01 e in the median, and by about 0.3 e at most, in perchlorates, where our DFT code's match a calculation with all the electrons."}, "notes": ["A Bader charge is not an oxidation state: in a salt it's usually smaller, and in an alloy it also counts how the atoms share the space.", "Our own script averages the atoms' charges, and gives any maximum of the density on a bond between two like atoms of a non-metal or metalloid to those atoms.", "Electrons between the atoms, as in an electride, count as an atom's unless the density has a maximum there.", "The values leave out spin–orbit coupling."], "values": {"mean_charges_e": {"Ca": 1.34, "Au": -1.86, "Ge": -1.64}, "mean_basin_volumes_Å3": {"Ca": 15.6, "Au": 44.7, "Ge": 34.4}}, "structure": {"cell": {"a": 5.062, "c": 25.195}, "sites": [["Ca", "6c", 0, 0, 0.1243], ["Ca", "6c", 0, 0, 0.3744], ["Au", "6c", 0, 0, 0.2463], ["Ge", "3a", 0, 0, 0]], "relaxed_in": "r²SCAN", "starting_structure": "a calculated one from the Alexandria database"}, "ground_state": {"method": "r²SCAN", "program": "our DFT code", "energy_above_hull_meV_per_atom": 84, "magnetic_order": "none"}, "run_times": {"this_property": ["Our DFT code, r²SCAN single point with Bader charges (7 atoms, 500 k-points): 9 s on 4 vCPUs (AMD EPYC)."]}}